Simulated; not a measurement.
{"formula": "CrNiP", "space_group": "Pnma", "property": "dilute substitutional solute", "of": {"solute": "Co"}, "method": {"name": "r²SCAN supercell, relaxed in a fixed cell and corrected for its strain", "program": "dft", "known_error": "In pure non-magnetic metals, plain r²SCAN missed 22 measured heats of solution by 0.13 eV on average and up to 0.5, 32 changes of volume by 0.6 Å³ and up to 3.8, with transition metals' the worst, and 18 bindings with a vacancy by 0.07 eV and up to 0.2, and all three heats at saturation were 0.3 to 0.7 eV too high; no compound was checked; no magnet was checked in this functional."}, "notes": ["One atom of Co took the place of one of Ni or Cr or P in a ferromagnetic supercell of 72 atoms that repeats every 9.7 Å, and the atoms were relaxed in the fixed cell. Each of three unlike sites was calculated.", "The remaining notes are on the crystal's structure and ground state.", "r²SCAN can give a metal moments that are too large, or that the real one lacks, and can choose the wrong order.", "r²SCAN's large moments on Cr made several metals' volumes over 5% too large in our tests."], "structure": {"cell": {"a": 5.942, "b": 3.519, "c": 6.795}, "sites": [["Cr", "4c", 0.0319, 0.25, 0.1711], ["Ni", "4c", 0.138, 0.25, 0.5629], ["P", "4c", 0.2581, 0.25, 0.8729]], "relaxed_in": "r²SCAN", "starting_structure": "a calculated one from the Materials Project"}, "values": {"replaces": "Ni", "heat_of_solution_from_its_element_eV": -0.45, "chemical_potential_of_the_replaced_atom_for_that_heat_from_its_element_eV": -0.69, "heat_of_solution_at_saturation_eV": 0.07, "change_of_volume_Å3_per_solute_atom": -2.4}, "ground_state": {"method": "r²SCAN", "program": "dft", "energy_above_hull_meV_per_atom": 0, "magnetic_order": "ferromagnetic"}, "notes_on_the_results": {"notes": ["Its heat of solution on Ni is −0.45 eV, counted from ferromagnetic fcc Co (space group Fm-3m, lower in r²SCAN than its usual form), so dissolving it gives off heat. That is for the growth of the host that favours the solute most, with a chemical potential, counted from the element at 0 K, of −0.69 eV for Ni, in equilibrium with solid CrP from the Materials Project. The heat would be −0.10 eV on Cr and 1.77 eV on P, in the growth that favours each. So those differences needn't be site preferences. The Co prefers the site of Ni to that of Cr by 0.37 eV where the host is grown poorest in Ni, the site of Ni to that of Cr by 0.32 eV where it is poorest in Cr, and the site of Ni to that of Cr by 0.53 eV where it is poorest in P. At saturation the heat on Ni is 0.07 eV, with chemical potentials, counted from the elements at 0 K, of 0.00 eV for Co and −0.17 eV for Ni, in equilibrium with solid CrCoP from the Materials Project. The higher the heat at saturation, the less dissolves. r²SCAN puts the magnetic metal Co too low in energy beside many of its compounds, so a heat that is counted from it may be some tenths of an eV too high, above all where the solute loses its moment.", "With the Co on Ni, relaxing moves the nearest atoms: 4 P by 0.04 Å inwards; 2 Ni by 0.02 Å outwards. The Co stays on the site, and as nearest neighbours has 4 P at 2.19 to 2.26 Å and 2 Ni at 2.57 Å. By the cell's stress and the host's bulk modulus, each atom of Co would shrink the crystal by 2.4 Å³, or 20% of a mean atom's volume. The Co has next to no moment. It changes the crystal's net moment by −0.74 μB.", "On Cr the Co would change the volume by −2.9 Å³, has a moment of 1.35 μB along the host's, and has 5 P at 2.29 to 2.64 Å, 6 Ni at 2.69 to 2.90 Å and 2 Cr at 2.76 Å. On P it would change the volume by +2.1 Å³, has a moment of 1.72 μB against the host's, and has 4 Ni at 2.34 to 2.38 Å and 5 Cr at 2.45 to 2.53 Å.", "No site between the atoms was calculated. Each cell was relaxed again after the Co had been pushed 0.3 Å off its place, so that no symmetry could hold it. That gained no more than 0.02 eV. A lower form may still have been missed. Zero-point motion and the entropy of vibrations are left out."]}, "run_times": {"this_property": ["Choice of a supercell: 2 s on 16 vCPUs (AMD EPYC).", "r²SCAN single point, 12 runs (spin-polarised): from 85 s (12 atoms, 1,080 k-points) to 40 min (72 atoms, 180 k-points) on 16 vCPUs (AMD EPYC), summing to 89 min.", "r²SCAN relaxation in a fixed cell, 9 runs (72 atoms, 24 k-points, spin-polarised): from 2.3 min (4 steps) to 9.0 min (6 steps) on 16 vCPUs (AMD EPYC), summing to 40 min.", "Together these used 34 vCPU-hours.", "Its runs, timed or not, include those on the perfect crystal, but not any shared ones behind its elements' energies and its competing phases."]}}